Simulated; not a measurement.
{"formula": "SnBi3", "space_group": "Pmm2", "property": "plasma frequency and Fermi velocity", "method": {"name": "r²SCAN+rVV10", "program": "The DFT code and BoltzTraP2 26.3.1", "known_error": "In our tests on 28 metals, its plasma frequencies missed the measured ones by 13% in the median and were mostly too high, most of all in the magnets Fe and FeSn, at 1.7 and 2.6 times the measured."}, "notes": ["BoltzTraP2 interpolated the bands from 1738 irreducible k-points. The sums over the Fermi surface are at 300 K, without spin–orbit coupling. The plasma frequency is Drude's, unscreened. All electrons are taken to have one mean free path λ, which isn't calculated. Correlations that make electrons heavier are left out."], "caution": "The crystal's structure or ground state is in some doubt; see the notes after the results.", "structure": {"cell": {"a": 4.423, "b": 6.319, "c": 4.768}, "sites": [["Sn", "1a", 0, 0, 0], ["Bi", "1b", 0, 0.5, 0.072], ["Bi", "1c", 0.5, 0, 0.567], ["Bi", "1d", 0.5, 0.5, 0.5106]], "relaxed_in": "r²SCAN+rVV10", "starting_structure": "a calculated one from the Alexandria database"}, "values": {"plasma_frequency_eV": 6.19, "rms_fermi_velocity_1e5_m_per_s": 10.8, "resistivity_times_mean_free_path_1e-16_ohm_m2": 15.3, "lowest_plasma_frequency_eV": 4.28, "highest_plasma_frequency_eV": 8.38, "resistivity_times_mean_free_path_along_best_axis_1e-16_ohm_m2": 9.68, "resistivity_times_mean_free_path_along_worst_axis_1e-16_ohm_m2": 24.3}, "ground_state": {"method": "r²SCAN+rVV10", "program": "dft", "energy_above_hull_meV_per_atom": 67, "magnetic_order": "none"}, "notes_on_the_results": {"notes": ["The plasma frequency is 8.38 eV along b, 5.14 along a and 4.28 along c, with a root mean square of 6.19. On their own k-mesh, these sums have 0.42 states per eV and atom at the Fermi level.", "The resistivity times λ is 9.68 × 10⁻¹⁶ Ω m² along b, 19.1 along a and 24.3 along c, with a harmonic mean of 15.3.", "The remaining notes are on the crystal's structure and ground state.", "The crystal's relaxation moved far from the starting structure.", "Spin–orbit coupling takes the ground state's density of states at the Fermi level from 0.41 to 0.55 per eV per atom."]}, "run_times": {"this_property": ["r²SCAN+rVV10 single point with band energies (4 atoms, 336 k-points, bands at 108 k-points): 29 s on 4 vCPUs (Intel Xeon).", "r²SCAN+rVV10 single point with band energies, 6 runs (4 atoms, 336 k-points): from 6 s (bands at 664 k-points) to 32 s (bands at 1,738 k-points) on 16 vCPUs, summing to 77 s.", "BoltzTraP2, band interpolation and Boltzmann transport, 4 runs (4 atoms): from 10 s (4 bands, 108 irreducible k-points) to 21 s (6 bands, 1,738 irreducible k-points) on 4 vCPUs (Intel Xeon), summing to 53 s.", "Together these used 26 vCPU-minutes."]}}